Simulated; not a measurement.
{"formula": "PrNdO2Cl2", "space_group": "P4mm", "property": "refractive index and optical absorption", "method": {"name": "r²SCAN by independent particles, moved to HSE06's gap, without excitons, local fields, phonons or spin–orbit coupling", "program": "our DFT code", "known_error": "We have no test with 4f electrons held in the core, and in our tests on 54 other crystals with direct gaps over 1.2 eV, it missed the refractive index measured below the gap by 3% on average."}, "notes": ["The 4f electrons of Pr and Nd are held in the core, so every transition from or to them is missing, and the real crystal can absorb light below these onsets.", "The onsets share the error of HSE06's gap. In our tests on 19 crystals other than halides to which it gave over 6 eV, HSE06 missed the measured gap, mostly an edge of absorption, by 0.65 eV on average, and was usually too narrow.", "The remaining notes are on the crystal's structure and ground state.", "Pr and Nd are calculated as trivalent, with their 4f electrons held in the core, so those moments and levels are left out. Their PAW files are pslibrary's, regenerated with an added f projector that was set by agreement with VASP.", "Pr's filled 4f level can really lie above the anions' bands, and narrow the gap greatly.", "The gap in r²SCAN is usually too narrow, unless a real 4f level lies inside it."], "values": {"refractive_index_at_long_wavelengths": 1.99, "electronic_permittivity": 3.95, "refractive_index_at_589_nm": 2.02, "refractive_index_at_589_nm_by_polarisation": {"across c": 2.03, "along c": 1.99}, "birefringence_at_long_wavelengths": 0.037, "birefringence_at_589_nm": 0.04, "abbe_number": 43, "onset_of_direct_absorption_at_1_per_μm_eV": 6.67, "onset_above_band_gap_eV": 0.65, "onset_of_direct_absorption_at_10_per_μm_eV": 6.9, "direct_absorption_at_589_nm_per_μm": 0, "efficiency_of_an_ideal_solar_cell_0.5_μm_thick_by_direct_absorption_percent": 0.0}, "structure": {"cell": {"a": 4.072, "c": 6.825}, "sites": [["Pr", "1a", 0, 0, 0], ["Nd", "1b", 0.5, 0.5, 0.3489], ["O", "2c", 0.5, 0, 0.1772], ["Cl", "1a", 0, 0, 0.5462], ["Cl", "1b", 0.5, 0.5, 0.803]], "relaxed_in": "r²SCAN", "starting_structure": "a calculated one from the Open Quantum Materials Database"}, "ground_state": {"method": "r²SCAN", "program": "our DFT code", "energy_above_hull_meV_per_atom": 1, "magnetic_order_without_4f_moments": "none"}, "notes_on_the_results": {"notes": ["Every transition is moved up by 0.87 eV, which makes the least direct gap 6.02 eV, as in HSE06. That is also its band gap.", "The transition across r²SCAN's least direct gap, at Γ, is forbidden or nearly so: its Kane energy 2|p|²/m is under 0.01 eV. The first transition at that point whose mean Kane energy is 1 eV or more lies 1.44 eV higher.", "Direct absorption that is under 1 per μm, but can still matter in a thick piece, begins at the least direct gap of 6.02 eV.", "Some polarisation reaches 1 per μm at 6.64 eV, and at 6.86 eV all of them do, a spread of 0.21 eV. By axis, it is first reached at 6.64 eV across c and 6.86 eV along c.", "Up to 13 eV, the mean ε₂, smoothed by 0.1 eV, has a peak of 9.5 at 8.9 eV."]}, "run_times": {"this_property": ["Our DFT code, HSE06 single point with band energies (6 atoms, 75 k-points, bands at 10 k-points): 48 s on 16 vCPUs (Intel Xeon).", "Our DFT code, r²SCAN single point with independent-particle optics, 2 runs (6 atoms, 150 k-points): 6 s (1 k-point for the optics, 24 empty bands) and 46 s (33 empty bands, k·p interpolation between the k-points) on 4 vCPUs (AMD EPYC).", "Together these used 16 vCPU-minutes."]}}